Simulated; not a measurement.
{"formula": "Ba3BP3O12", "space_group": "Ibca", "property": "lattice thermal conductivity", "of": {"temperature_K": 300}, "method": {"name": "the phonons' Boltzmann equation with three-phonon, four-phonon and isotope scattering, and wave-like tunnelling between branches, on forces from r²SCAN", "program": "The DFT code, phono3py 4.13 and FourPhonon 1.3, with our own scripts for the force constants", "known_error": "In our test of r²SCAN near 300 K on 7 crystals with such strongly damped phonons, it was typically a factor of 1.4 from the measured value, and mostly too low."}, "notes": ["The conductivity is a mean over directions, for the perfect lattice as it is at 0 K, whether or not that survives to this temperature.", "The force constants were fitted to the forces in 36 randomly displaced supercells, with Born charges found by perturbation theory with r²SCAN.", "The strongest bonds set the cubic forces' share, which says little of a loosely held atom.", "The carriers' medians are weighted by the heat that each mode carries, and that of the free path needn't be the product of the other two. These medians follow whichever modes still carry the heat, so more scattering can raise them.", "Branches are counted from the lowest at each wavevector.", "The phonons' mesh has 90 wavevectors, and a listed mode's share of the heat is that of all its equivalent wavevectors together. The modes nearest Γ also stand for the longer waves that the mesh misses, so their shares, and those of the lowest frequencies, depend on the mesh. The four-phonon rates are sampled at random, so the lifetime and share of a mode that is scattered mostly that way can be far off.", "Tunnelling between branches is in the conductivity, and is left out of the shares of the heat and of the medians.", "An element's sites are numbered in the order in which the structure lists them.", "Wavevectors q are in the reciprocal axes of the conventional cell.", "The remaining notes are on the crystal's structure and ground state.", "The gap in r²SCAN is typically 20 to 30% too narrow, by our tests."], "caution": "Some of these results are doubtful; see the notes after them.", "structure": {"cell": {"a": 7.094, "b": 14.318, "c": 22.33}, "sites": [["Ba", "8d", 0.25, 0.0676, 0], ["Ba", "16f", 0.1496, 0.1133, 0.3238], ["B", "8e", 0, 0.25, 0.0833], ["P", "8d", 0.25, 0.3226, 0], ["P", "16f", 0.1624, 0.1231, 0.1597], ["O", "16f", -0.0014, 0.1645, 0.1177], ["O", "16f", 0.0516, 0.0752, 0.2095], ["O", "16f", 0.0982, 0.1175, 0.4719], ["O", "16f", 0.1714, 0.2502, 0.5463], ["O", "16f", 0.2078, 0.2002, 0.8185], ["O", "16f", 0.2284, 0.0516, 0.878]], "relaxed_in": "r²SCAN", "starting_structure": "a measured one from the Crystallography Open Database"}, "values": {"conductivity_W_per_m_K": 0.87, "conductivity_by_axis_W_per_m_K": {"a": 1.1, "b": 0.86, "c": 0.7}, "isotopically_pure_conductivity_W_per_m_K": 0.88, "conductivity_in_100_nm_grains_W_per_m_K": 0.82, "conductivity_by_axis_within_one_100_nm_grain_W_per_m_K": {"a": 1.0, "b": 0.8, "c": 0.65}, "frequency_below_which_heat_is_carried_in_100_nm_grains_cm-1": {"50%": 50, "90%": 445}, "percent_of_heat_by_the_lowest_three_branches_in_100_nm_grains": 36, "lattice_thermal_diffusivity_mm2_per_s": 0.48, "isochoric_heat_capacity_MJ_per_m3_K": 1.82, "heat_carriers": {"median_free_path_nm": 5.0, "median_speed_km_per_s": 1.9, "median_lifetime_ps": 2.6, "percent_of_heat_capacity_that_carries_half_the_heat": 0.89}, "frequency_below_which_heat_is_carried_cm-1": {"50%": 47, "90%": 404}, "percent_of_heat_by_frequency_cm-1": {"0 to 100": 79, "100 to 200": 7, "200 to 300": 2, "300 to 400": 1, "400 to 500": 2, "500 to 600": 4, "over 600": 4}, "percent_of_heat_by_branch": {"1": 15, "2": 18, "3": 9, "4": 3, "5": 6, "6": 5, "7 to 228": 45}, "modes_that_carry_the_most_heat": [{"branch": 1, "at": "q = (1/5, 0, 1/3)", "equivalent_wavevectors": 4, "frequency_cm-1": 26, "speed_km_per_s": 2.4, "lifetime_ps": 12, "percent_of_heat": 4.4}, {"branch": 2, "at": "q = (0, 1/3, 0)", "equivalent_wavevectors": 2, "frequency_cm-1": 17, "speed_km_per_s": 2.2, "lifetime_ps": 27, "percent_of_heat": 4.4}, {"branch": 1, "at": "q = (1/5, 0, 0)", "equivalent_wavevectors": 2, "frequency_cm-1": 23, "speed_km_per_s": 2.4, "lifetime_ps": 17, "percent_of_heat": 4.0}, {"branch": 3, "at": "q = (0, 0, 1/3)", "equivalent_wavevectors": 2, "frequency_cm-1": 25, "speed_km_per_s": 4.9, "lifetime_ps": 9.0, "percent_of_heat": 3.6}, {"branch": 2, "at": "q = (0, 0, 1/3)", "equivalent_wavevectors": 2, "frequency_cm-1": 12, "speed_km_per_s": 2.2, "lifetime_ps": 37, "percent_of_heat": 3.0}, {"branch": 5, "at": "q = (0, 1/3, 0)", "equivalent_wavevectors": 2, "frequency_cm-1": 45, "speed_km_per_s": 5.4, "lifetime_ps": 2.9, "percent_of_heat": 2.8}, {"branch": 2, "at": "q = (0, 1/3, 1/3)", "equivalent_wavevectors": 4, "frequency_cm-1": 25, "speed_km_per_s": 2.6, "lifetime_ps": 6.4, "percent_of_heat": 2.3}, {"branch": 2, "at": "q = (1/5, 0, 0)", "equivalent_wavevectors": 2, "frequency_cm-1": 24, "speed_km_per_s": 2.7, "lifetime_ps": 7.0, "percent_of_heat": 2.1}], "heat_capacity_weighted_anharmonic_linewidth_percent_of_frequency": 4.5, "cubic_forces_at_classical_thermal_displacements_percent_of_harmonic": 13, "four_phonon_percent_of_heat_carrying_phonons_scattering": 23, "tunnelling_percent_of_conductivity": 44}, "ground_state": {"method": "r²SCAN", "program": "dft", "energy_above_hull_meV_per_atom": 3, "magnetic_order": "none"}, "notes_on_the_results": {"notes": ["The conductivity would be 21% higher without four-phonon scattering, and 1% lower in the relaxation-time approximation.", "Our own correction for the longest sound waves, which phono3py's mesh samples poorly, gives 9% of the conductivity.", "The grains' walls are taken to scatter every phonon. The conductivity in grains includes 0.39 W/(m K) of tunnelling, which was calculated again with the walls' scattering added to the modes' widths. The values by axis within one grain include tunnelling.", "Tunnelling isn't calculated again for the mean values without four-phonon scattering and with one isotope of each element, but is held at 0.39 W/(m K).", "By the fitted force constants, the lowest optical mode at Γ is 29 cm⁻¹, with 66% of its kinetic energy on Ba (65% on Ba2) and 26% on O; and the lowest mode of the waves that double the cell, at the zone-boundary point q = (0, 0, 1), is 6 cm⁻¹, with 69% of its kinetic energy on Ba (62% on Ba2) and 22% on O. Under 40 cm⁻¹ the fit can be off by tens of cm⁻¹, and can hide a weak instability. A mode can be low because its atoms are heavy, so these shares needn't show which atom is held most loosely.", "At 300 K its phonons are strongly damped. Heat then also shifts their frequencies, which is left out, and can change the value by a third or more.", "In its harmonic spectrum, by frozen waves, a mode at Γ or on the zone's boundary is too soft, beside the calculation's noise, to be sure of its frequency or that it's real."]}, "run_times": {"this_property": ["Drawing of randomly displaced supercells: 9 s on 4 vCPUs (AMD EPYC).", "r²SCAN single point, 40 runs: from 16 s (228 atoms, 1 k-point) to 97 s (380 atoms, 2 k-points) on 16 vCPUs, summing to 30 min.", "r²SCAN DFPT permittivity and Born charges with their ground state (76 atoms, 12 k-points, further k-points of its own for the field's response): 50 s on 16 vCPUs (AMD EPYC).", "phono3py and FourPhonon, phonon Boltzmann transport with three-phonon scattering and randomly sampled four-phonon processes, after a fit of force constants to given forces (76 atoms, 90 three-phonon q-points): 24 min on 32 vCPUs (Intel Xeon).", "Together these used 21 vCPU-hours."]}}